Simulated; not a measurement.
{"formula": "Pr(NO3)3·6H2O", "space_group": "P-1", "property": "relaxed structure and formation energy", "method": {"name": "r²SCAN+rVV10", "program": "our DFT code", "known_error": "On molecular and organic crystals with hydrogen in our tests, none with a Hubbard U, it put 14 formation energies 0.1 eV per atom below their measured enthalpies, and made volumes 5% too small, on average. Its competing phases and elements may have used any of our builds. Put on one zero, their energies agreed within 0.13 meV per atom in nine of ten, but about one magnetic run in fifty ended in another state."}, "notes": ["DFT took every step of the relaxation. No distortion of lower symmetry was looked for, except any that an order of spins or orbitals brings, so the crystal may be unstable against one.", "The hull is built from a list of measured and predicted phases of these elements, in the same method. Most of those were relaxed by a learned potential and then loosely by DFT, which in a few left the potential's cell as it was.", "The formation energy leaves out zero-point energy, which matters with so much hydrogen.", "A label such as N1 counts that element's sites, in the structure's order.", "Our list of phases has no other structure of this formula, so none was compared.", "Pr is calculated as trivalent, with its 4f electrons held in the core, so their moment and levels are left out. Its PAW file is pslibrary's, regenerated with an added f projector that was set by agreement with VASP.", "Holding 4f in the core leaves false steps in formation energy from one lanthanide to the next. In our tests against measurement, and relative to La₂O₃, the sesquioxides in plain r²SCAN are bound too weakly by 0.4 eV for each Pr, 0.25 for Nd and 0.1 for Sm, and too strongly by up to 0.1 for Tb to Er and 0.2 for Tm. Gd's and Lu's, with 4f in the valence, are 0.15 and 0.2 too weak on that scale. The steps are smaller in alloys. The energy above the hull mostly cancels these steps. A frozen 4f shell overstates the lanthanides' contraction. In our r²SCAN tests against measured cells, insulators' volumes were typically 2% too large with Pr or Nd and 1 to 2% too small with Dy to Tm, against 0.5% too large with Y, La or Lu. Pr's filled 4f level can really lie above the anions' bands, and narrow the gap greatly. Pr₂O₃'s measured optical gap is 3.9 eV (quoted by Boust et al., arXiv:2110.00400), while in our test HSE06 gave 5.3 with Pr's 4f shell frozen.", "The gap in r²SCAN+rVV10 is usually too narrow, unless a real 4f level lies inside it."], "values": {"formation_energy_eV_per_atom": -1.091, "energy_above_hull_meV_per_atom": 0, "band_gap_eV": 3.87, "gap_is_direct": true, "least_direct_gap_eV": 3.87, "density_g_per_cm3": 2.41, "volume_Å3_per_atom": 9.66, "magnetic_order_without_4f_moments": "none", "dimensions_of_bonding": 0, "is_polar": false, "nearest_neighbours_Å": {"H–O": 0.97, "N–O": 1.22, "Pr–O": 2.43}, "neighbours": {"N1, N2 and N3": "3 O at 1.22 to 1.29 Å", "H1, H2, H3, H4, H5 and H6": "1 O at 0.97 to 0.98 Å, facing 1 O at 1.77 to 1.99 Å (O–H···O 169 to 178°)", "H7, H8, H9 and H10": "1 O at 0.98 to 0.99 Å, facing 1 O at 1.64 to 1.71 Å (O–H···O 175 to 177°)", "H11 and H12": "1 O at 0.97 Å, facing 1 O at 2.03 to 2.14 Å (O–H···O 127 to 136°)", "Pr": "10 O at 2.43 to 2.73 Å", "O1, O2 and O11": "1 N at 1.22 to 1.23 Å", "O3, O4, O5, O6, O7 and O8": "1 N at 1.25 to 1.29 Å and 1 Pr at 2.59 to 2.73 Å", "O9, O10, O12 and O15": "2 H at 0.97 to 0.99 Å (107 to 108° apart) and 1 Pr at 2.43 to 2.46 Å", "O13 and O14": "2 H at 0.97 to 0.98 Å (105 to 106° apart)"}, "shortest_distances_of_other_pairs_Å": {"N–Pr": 3.01}, "lowest_mixture_of_other_formulas": [{"formula": "(H3O)NO3·2H2O", "space_group": "P2_12_12_1", "share_of_atoms": 0.677, "formation_energy_eV_per_atom": -0.889, "structure_is_from": "the Materials Project"}, {"formula": "Pr(NO3)(OH)2", "space_group": "P2_1", "share_of_atoms": 0.218, "formation_energy_eV_per_atom": -1.649, "structure_is_by_analogy": true}, {"formula": "Pr(NO3)3", "space_group": "P2_1/c", "share_of_atoms": 0.105, "formation_energy_eV_per_atom": -1.069, "structure_is_by_analogy": true}], "energy_above_that_mixture_meV_per_atom": -18}, "measured": ["Measured at 100 K: a = 6.702 Å, b = 9.186 Å, c = 11.701 Å, α = 69.12°, β = 88.96° and γ = 69.70° (Decadt et al., Acta Crystallographica E, 2012; COD 2235673). The relaxed volume is 4.4% smaller. In the measured cell, the relaxed fractional coordinates put every atom but H within 0.15 Å of its measured place, and every H within 0.30 Å. A measured place of H is often rough, above all where it was found with X-rays, which hardly see H and put it too near the atom that it is bonded to.", "Measured: formation enthalpy -731.05 kcal/mol for Pr(NO3)3(H2O)6 (single crystal, 298 K).", "Measured: formation enthalpy -731.05 kcal/mol for Pr(NO3)3(H2O)6, or -1.0226 eV/atom (single crystal, 298 K).", "Measured: volume 10.11 Å³/atom (100 K, diffraction)."], "structure": {"cell": {"a": 6.558, "b": 8.987, "c": 11.583, "alpha": 69.11, "beta": 88.39, "gamma": 70.72}, "sites": [["N", "2i", 0.0629, 0.1636, 0.0065], ["N", "2i", 0.0712, 0.1656, 0.6739], ["N", "2i", 0.1818, 0.2671, 0.3154], ["H", "2i", 0.2044, 0.5348, 0.991], ["H", "2i", 0.2199, 0.5331, 0.4828], ["H", "2i", 0.2455, 0.8413, 0.4378], ["H", "2i", 0.2756, 0.834, 0.88], ["H", "2i", 0.3, 0.7533, 0.2129], ["H", "2i", 0.3652, 0.8957, 0.1121], ["H", "2i", 0.3945, 0.3595, 0.0281], ["H", "2i", 0.3856, 0.6784, 0.6332], ["H", "2i", 0.4105, 0.3585, 0.5429], ["H", "2i", 0.3973, 0.663, 0.7742], ["H", "2i", 0.4285, 0.8932, 0.4745], ["H", "2i", 0.4582, 0.871, 0.7981], ["Pr", "2i", 0.1948, 0.4031, 0.7742], ["O", "2i", 0.0024, 0.0727, 0.098], ["O", "2i", 0.0275, 0.0736, 0.6295], ["O", "2i", 0.0664, 0.6935, 0.0634], ["O", "2i", 0.0754, 0.6991, 0.3235], ["O", "2i", 0.0932, 0.3382, 0.3895], ["O", "2i", 0.1024, 0.3379, 0.203], ["O", "2i", 0.2545, 0.1164, 0.979], ["O", "2i", 0.2589, 0.1334, 0.7193], ["O", "2i", 0.2857, 0.4481, 0.9596], ["O", "2i", 0.2979, 0.4492, 0.5614], ["O", "2i", 0.3406, 0.1356, 0.3505], ["O", "2i", 0.3914, 0.6015, 0.7197], ["O", "2i", 0.3891, 0.7952, 0.4842], ["O", "2i", 0.4195, 0.7803, 0.8588], ["O", "2i", 0.4219, 0.7809, 0.1734]], "relaxed_in": "r²SCAN+rVV10", "before_relaxation": {"source": "a measured one from the Crystallography Open Database", "space_group": "P-1", "cell": {"a": 6.702, "b": 9.186, "c": 11.701, "alpha": 69.12, "beta": 88.96, "gamma": 69.7}, "sites": [["N", "2i", 0.0695, 0.1665, 0.003], ["N", "2i", 0.0793, 0.1721, 0.6767], ["N", "2i", 0.1816, 0.2711, 0.3162], ["H", "2i", 0.215, 0.516, 0.99], ["H", "2i", 0.232, 0.509, 0.4987], ["H", "2i", 0.269, 0.828, 0.441], ["H", "2i", 0.294, 0.826, 0.879], ["H", "2i", 0.325, 0.741, 0.195], ["H", "2i", 0.366, 0.866, 0.127], ["H", "2i", 0.372, 0.381, 0.017], ["H", "2i", 0.378, 0.662, 0.6526], ["H", "2i", 0.388, 0.374, 0.549], ["H", "2i", 0.39, 0.654, 0.76], ["H", "2i", 0.425, 0.866, 0.476], ["H", "2i", 0.44, 0.856, 0.811], ["Pr", "2i", 0.1941, 0.404, 0.7746], ["O", "2i", 0.0106, 0.0785, 0.0927], ["O", "2i", 0.0371, 0.0807, 0.6349], ["O", "2i", 0.0621, 0.6914, 0.0693], ["O", "2i", 0.0626, 0.6892, 0.3274], ["O", "2i", 0.0933, 0.3413, 0.3885], ["O", "2i", 0.103, 0.344, 0.2036], ["O", "2i", 0.2591, 0.1214, 0.9784], ["O", "2i", 0.2642, 0.1361, 0.7267], ["O", "2i", 0.2795, 0.4473, 0.9596], ["O", "2i", 0.2985, 0.4467, 0.5663], ["O", "2i", 0.3379, 0.1393, 0.352], ["O", "2i", 0.3761, 0.6023, 0.7207], ["O", "2i", 0.3846, 0.7943, 0.4834], ["O", "2i", 0.413, 0.7793, 0.8587], ["O", "2i", 0.423, 0.7713, 0.1718]]}}, "notes_on_the_results": {"notes": ["Through its 3 O, each N shares an edge with 1 Pr. Through its 10 O, Pr shares edges with 3 N.", "The strongest bonds, judged by their lengths, form separate PrN₃H₈O₁₃ and H₂O groups, and the shortest contact between those is H–O at 1.64 Å. Between atoms other than H it is O–O at 2.63 Å.", "Started from a learned potential's guess instead, DFT ends with 6 of the 62 atoms over 0.15 Å from the places that are given, by up to 0.76 Å for H. That is 21 meV higher for all 62 atoms together, though on another k-mesh.", "The formation energy is relative to N₂ molecules, H₂ molecules, double hcp Pr and O₂ molecules.", "The relaxed crystal is itself among the listed phases, one from the Materials Project, and the Materials Project or the COD lists a sample in its space group.", "No moments survive from a start with parallel spins.", "The band gap is direct, at the zone-boundary point k = (0, 0.5, 0). Here k is in the reciprocal axes of the conventional cell."]}, "run_times": {"relaxation_and_ground_state": ["The learned potential PET-OMat, first guess at the structure, which DFT may not use (62 atoms): 28 s on 4 vCPUs (AMD EPYC).", "Our DFT code, r²SCAN+rVV10 single point, 2 runs (62 atoms, 18 k-points, spin-polarised): 16 s each on 16 vCPUs (AMD EPYC).", "Our DFT code, r²SCAN+rVV10 relaxation, 6 runs (62 atoms): from 13 s (18 k-points, 2 steps) to 35 s (18 k-points, 10 steps) on 16 vCPUs (AMD EPYC), summing to 2.5 min.", "Our DFT code, r²SCAN+rVV10 single point with band energies, 3 runs (62 atoms, 18 k-points): from 16 s (bands at 15 k-points) to 49 s (bands at 109 k-points) on 16 vCPUs, summing to 83 s.", "Together these used 73 vCPU-minutes."]}}